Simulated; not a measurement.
{"material": "Nb₃Pt on Si(001)", "family": "metallic compounds on silicon and germanium", "design": {"semiconductor": "Si", "face": "(001)", "contact": "Nb3Pt"}, "name": "Nb₃Pt on Si(001)", "semiconductor": "Si", "semiconductor_face": "(001)", "contact": "Nb3Pt", "contact_structure": "relaxed from COD 1538015", "contact_space_group": "Pm-3n", "spin": "none, so any magnetic order is left out", "terminating_element": null, "segregated_element": null, "method": "Periodic cells of alternating semiconductor and contact, each with two interfaces and its own orientation of the contact, which takes the strain. The learned potential PET-MAD chose each cell's endings and arrangement. Our DFT code then relaxed all but the semiconductor's middle in r²SCAN (PAW, 480 eV). A barrier joins r²SCAN's Fermi level to the bulk's HSE06 band edges through the electrostatic potential in that middle, with spin–orbit coupling in the valence edge. It and the interface energy are means of the cell's two interfaces. The interface energy is against the bulk semiconductor and the strained contact, whose strain energy is the learned potential's, at the chemical potentials given, and against the pure element for any added atoms. A relaxation has settled once its forces are under 0.12 eV/Å and the next step promises under 0.03 eV, or once they are under 0.35 eV/Å and two steps have gained under 0.03 eV.", "check_against_measurements": {"summary": "This method failed its comparison with measurements on such contacts. Against published barriers of 12 compound contacts on Si and Ge, half of them sputtered nitrides and most with one reading, it was 0.30 eV off (root mean square). The difference between two contacts was 0.36 eV off, which is worse than the 0.26 eV of predicting none, and had the right sign in only 7 of 18 pairs that differ by 0.2 eV or more. Three of the nitrides, including the worst miss, had an amorphous layer at the interface, which the calculation lacks, but it fails without them too. SiGe and interface energies are unchecked. So these values are this method's, and aren't known to be a real contact's.", "properties": {}}, "notes": ["every interface is clean and at 0 K; the search lets the outer 3 to 4 Å of each crystal mix, which for a reactive metal can take up most or all of the contact, as that may be only 11 Å thick", "the search is short and can miss the lowest arrangement, and the barriers have no image lowering or band bending", "the k-mesh is shifted to leave out the zone's centre, so states at a band's very edge aren't sampled; a negative barrier means that the Fermi level lies in the band, and its size is rough", "VASP supplied the band edges' small steps from the k-mesh to the true extrema, and the spin–orbit shift"], "caution": "Some of these results are doubtful; see the notes after them.", "electron_barrier_eV": 0.36, "hole_barrier_eV": 0.76, "hse06_band_gap_eV": 1.12, "interface_energy_J_per_m2": 0.25, "values_are": "means over the cells", "cells_without_a_result": 0, "barrier_standard_error_eV": 0.3, "barrier_standard_error_is": "from the difference between a cell's two interfaces", "chemical_potentials_against_the_elements_eV": {"Si": 0.0, "Nb": -0.3, "Pt": -0.91}, "cells": [{"contact_face": "(210)", "contact_strains_percent": [5.2, -5.9], "area_angstrom2": 59.2, "formula": "Nb33Pt12Si68", "electron_barrier_eV": 0.4, "hole_barrier_eV": 0.72, "interface_energy_J_per_m2": 0.27, "rough_electron_barriers_at_the_semiconductors_upper_and_lower_faces_from_the_field_in_its_middle_eV": [0.55, 0.25], "depth_of_the_deepest_atom_whose_bonding_differs_from_the_bulks_angstrom": 4.2, "k_mesh": [6, 4, 1], "largest_force_eV_per_angstrom": 0.073, "relaxation_settled": true, "thickest_mixed_layer_angstrom": 2.6, "contact_atoms": 45, "contact_atoms_over_3.6_angstrom_from_the_semiconductors": 19, "structure_from_the_learned_potential": {"lattice_angstrom": [[3.846, 3.846, 0.0], [-7.693, 7.693, 0.0], [-0.053, 3.688, 34.971]], "species": ["Nb", "Nb", "Pt", "Nb", "Nb", "Nb", "Nb", "Pt", "Si", "Nb", "Nb", "Si", "Nb", "Pt", "Nb", "Si", "Si", "Si", "Si", "Nb", "Si", "Si", "Si", "Si", "Si", "Si", "Si", "Si", "Si", "Si", "Si", "Si", "Si", "Si", "Si", "Si", "Si", "Si", "Si", "Si", "Si", "Si", "Si", "Si", "Si", "Si", "Si", "Si", "Si", "Si", "Si", "Si", "Si", "Si", "Si", "Si", "Si", "Si", "Si", "Si", "Si", "Si", "Si", "Si", "Si", "Si", "Si", "Si", "Si", "Si", "Si", "Si", "Si", "Si", "Si", "Si", "Si", "Si", "Pt", "Si", "Si", "Nb", "Nb", "Pt", "Si", "Nb", "Nb", "Si", "Pt", "Nb", "Nb", "Nb", "Nb", "Pt", "Nb", "Nb", "Pt", "Nb", "Nb", "Nb", "Nb", "Pt", "Nb", "Nb", "Pt", "Nb", "Nb", "Nb", "Nb", "Pt", "Nb", "Nb", "Pt"], "cartesian_positions_angstrom": [[-1.699, 1.742, -15.318], [-2.001, 7.657, -14.726], [0.99, 2.868, -14.715], [-1.055, 4.814, -14.619], [-4.767, 8.642, -14.584], [-3.871, 5.729, -14.573], [-0.156, 0.208, -14.103], [0.557, 7.022, -13.571], [1.117, 4.594, -12.959], [-6.092, 6.41, -12.845], [-0.764, 2.675, -12.419], [-1.157, 8.098, -12.272], [-5.64, 9.552, -12.218], [-3.503, 7.607, -12.176], [-1.311, 5.477, -11.905], [0.065, 0.138, -11.472], [-2.989, 3.561, -11.134], [-3.94, 5.843, -10.668], [-3.624, 9.353, -10.464], [1.54, 4.074, -10.458], [-0.124, 2.04, -10.026], [-0.051, 5.906, -9.659], [-5.639, 9.528, -9.046], [-5.669, 5.755, -8.973], [-2.184, 5.83, -8.858], [-1.906, 1.91, -8.466], [-5.734, 7.672, -7.583], [-1.936, 7.742, -7.511], [1.952, 3.699, -7.442], [-1.946, 3.965, -7.412], [0.06, -0.016, -6.144], [0.008, 3.844, -6.105], [-0.038, 7.694, -6.104], [-3.849, 7.713, -6.143], [0.0, 1.923, -4.76], [0.0, 5.77, -4.76], [-3.846, 5.77, -4.76], [-3.846, 9.616, -4.76], [-5.77, 5.77, -3.4], [1.923, 1.923, -3.4], [-1.923, 1.923, -3.4], [-1.923, 5.77, -3.4], [-5.77, 7.693, -2.04], [1.923, 3.846, -2.04], [-1.923, 3.846, -2.04], [-1.923, 7.693, -2.04], [0.0, 7.693, -0.68], [-3.846, 7.693, -0.68], [0.0, 0.0, -0.68], [0.0, 3.846, -0.68], [-3.846, 5.77, 0.68], [-3.846, 9.616, 0.68], [0.0, 1.923, 0.68], [0.0, 5.77, 0.68], [-1.923, 1.923, 2.04], [-1.923, 5.77, 2.04], [-1.923, 9.616, 2.04], [-5.77, 9.616, 2.04], [-1.923, 3.846, 3.4], [-1.923, 7.693, 3.4], [-5.77, 7.693, 3.4], [1.923, 3.846, 3.4], [0.0, 0.0, 4.76], [0.0, 3.846, 4.76], [-3.846, 3.846, 4.76], [-3.846, 7.693, 4.76], [0.009, 1.902, 6.163], [0.02, 5.741, 6.131], [-3.93, 5.806, 6.072], [-3.873, 9.614, 6.153], [-2.022, 5.838, 7.379], [1.939, 5.433, 7.524], [-5.8, 5.854, 7.516], [-5.761, 9.584, 7.561], [-1.54, 3.714, 8.245], [-1.462, 7.716, 8.644], [-5.841, 7.707, 9.016], [2.182, 3.456, 9.335], [-3.239, 4.841, 9.511], [-0.013, 4.325, 9.818], [-3.516, 7.237, 9.981], [-1.963, 2.199, 10.389], [-1.905, 9.305, 10.767], [-7.552, 7.623, 10.787], [0.628, 2.286, 10.912], [-0.951, 6.531, 11.021], [-4.908, 8.83, 11.406], [-2.838, 4.509, 11.771], [-0.484, 3.966, 12.23], [-3.42, 7.126, 12.671], [-2.689, 10.192, 13.183], [2.107, 3.398, 13.179], [1.16, 6.167, 13.256], [-0.801, 8.269, 13.334], [0.177, 1.422, 13.346], [-1.87, 5.606, 13.971], [-4.973, 8.584, 14.388], [-0.326, 3.946, 15.051], [-3.421, 10.86, 15.562], [-2.469, 8.039, 15.612], [-4.398, 6.108, 15.639], [2.347, 5.09, 15.638], [0.426, 7.036, 15.641], [1.243, 2.42, 16.185], [-1.859, 5.469, 16.807], [-4.914, 8.544, 17.392], [-0.29, 7.762, 17.946], [0.701, 4.874, 17.983], [-1.217, 2.927, 17.943], [-2.234, 9.671, 17.962], [3.531, 3.892, 18.026], [-3.367, 7.002, 18.554], [1.267, 2.345, 19.166]]}, "structure_relaxed_in_r2scan": {"lattice_angstrom": [[3.846, 3.846, 0.0], [-7.693, 7.693, 0.0], [0.001, 3.693, 34.968]], "species": ["Nb", "Nb", "Pt", "Nb", "Nb", "Nb", "Nb", "Pt", "Si", "Nb", "Nb", "Si", "Nb", "Pt", "Nb", "Si", "Si", "Si", "Si", "Nb", "Si", "Si", "Si", "Si", "Si", "Si", "Si", "Si", "Si", "Si", "Si", "Si", "Si", "Si", "Si", "Si", "Si", "Si", "Si", "Si", "Si", "Si", "Si", "Si", "Si", "Si", "Si", "Si", "Si", "Si", "Si", "Si", "Si", "Si", "Si", "Si", "Si", "Si", "Si", "Si", "Si", "Si", "Si", "Si", "Si", "Si", "Si", "Si", "Si", "Si", "Si", "Si", "Si", "Si", "Si", "Si", "Si", "Si", "Pt", "Si", "Si", "Nb", "Nb", "Pt", "Si", "Nb", "Nb", "Si", "Pt", "Nb", "Nb", "Nb", "Nb", "Pt", "Nb", "Nb", "Pt", "Nb", "Nb", "Nb", "Nb", "Pt", "Nb", "Nb", "Pt", "Nb", "Nb", "Nb", "Nb", "Pt", "Nb", "Nb", "Pt"], "cartesian_positions_angstrom": [[-1.725, 1.735, -15.319], [-2.03, 7.656, -14.735], [0.941, 2.863, -14.726], [-1.061, 4.826, -14.604], [-4.807, 8.623, -14.574], [-3.901, 5.713, -14.568], [-0.207, 0.171, -14.089], [0.528, 7.014, -13.597], [1.122, 4.572, -12.916], [-6.124, 6.385, -12.853], [-0.781, 2.696, -12.4], [-1.182, 8.072, -12.255], [-5.653, 9.552, -12.215], [-3.524, 7.574, -12.207], [-1.281, 5.482, -11.849], [0.009, 0.132, -11.482], [-3.009, 3.548, -11.163], [-3.892, 5.807, -10.669], [-3.614, 9.32, -10.494], [1.533, 4.036, -10.354], [-0.139, 2.009, -10.037], [-0.018, 5.954, -9.61], [-5.605, 9.5, -9.062], [-5.655, 5.731, -8.991], [-2.167, 5.831, -8.844], [-1.876, 1.937, -8.448], [-5.729, 7.652, -7.59], [-1.931, 7.739, -7.501], [1.941, 3.694, -7.455], [-1.93, 3.977, -7.386], [0.052, -0.016, -6.159], [0.024, 3.846, -6.097], [-0.032, 7.693, -6.1], [-3.849, 7.713, -6.142], [0.0, 1.923, -4.76], [0.0, 5.77, -4.76], [-3.846, 5.77, -4.76], [-3.846, 9.616, -4.76], [-5.77, 5.77, -3.4], [1.923, 1.923, -3.4], [-1.923, 1.923, -3.4], [-1.923, 5.77, -3.4], [-5.77, 7.693, -2.04], [1.923, 3.846, -2.04], [-1.923, 3.846, -2.04], [-1.923, 7.693, -2.04], [0.0, 7.693, -0.68], [-3.846, 7.693, -0.68], [0.0, 0.0, -0.68], [0.0, 3.846, -0.68], [-3.846, 5.77, 0.68], [-3.846, 9.616, 0.68], [0.0, 1.923, 0.68], [0.0, 5.77, 0.68], [-1.923, 1.923, 2.04], [-1.923, 5.77, 2.04], [-1.923, 9.616, 2.04], [-5.77, 9.616, 2.04], [-1.923, 3.846, 3.4], [-1.923, 7.693, 3.4], [-5.77, 7.693, 3.4], [1.923, 3.846, 3.4], [0.0, 0.0, 4.76], [0.0, 3.846, 4.76], [-3.846, 3.846, 4.76], [-3.846, 7.693, 4.76], [-0.01, 1.904, 6.144], [0.01, 5.739, 6.135], [-3.933, 5.815, 6.074], [-3.888, 9.618, 6.157], [-2.029, 5.881, 7.386], [1.939, 5.461, 7.525], [-5.81, 5.876, 7.522], [-5.798, 9.599, 7.557], [-1.506, 3.736, 8.223], [-1.44, 7.741, 8.648], [-5.868, 7.738, 9.033], [2.179, 3.449, 9.354], [-3.225, 4.837, 9.477], [-0.033, 4.304, 9.829], [-3.509, 7.201, 9.953], [-1.942, 2.152, 10.381], [-1.953, 9.279, 10.721], [-7.555, 7.605, 10.823], [0.626, 2.259, 10.887], [-0.908, 6.534, 11.016], [-4.88, 8.809, 11.374], [-2.806, 4.496, 11.731], [-0.466, 3.945, 12.237], [-3.395, 7.084, 12.623], [-2.639, 10.184, 13.174], [2.138, 3.383, 13.167], [1.212, 6.144, 13.244], [-0.749, 8.241, 13.323], [0.221, 1.404, 13.351], [-1.832, 5.618, 13.964], [-4.909, 8.583, 14.385], [-0.318, 3.906, 15.046], [-3.386, 10.833, 15.56], [-2.424, 7.995, 15.583], [-4.377, 6.082, 15.629], [2.336, 5.037, 15.647], [0.494, 7.042, 15.636], [1.254, 2.393, 16.187], [-1.816, 5.46, 16.802], [-4.912, 8.507, 17.381], [-0.249, 7.784, 17.935], [0.688, 4.87, 17.991], [-1.209, 2.895, 17.959], [-2.253, 9.609, 17.95], [3.565, 3.897, 18.018], [-3.349, 6.982, 18.536], [1.31, 2.369, 19.146]]}}, {"contact_face": "(100)", "contact_strains_percent": [5.2, 5.2], "area_angstrom2": 59.2, "formula": "Nb36Pt13Si64", "electron_barrier_eV": 0.33, "hole_barrier_eV": 0.79, "interface_energy_J_per_m2": 0.23, "rough_electron_barriers_at_the_semiconductors_upper_and_lower_faces_from_the_field_in_its_middle_eV": [0.91, -0.26], "depth_of_the_deepest_atom_whose_bonding_differs_from_the_bulks_angstrom": 5.5, "k_mesh": [4, 4, 1], "largest_force_eV_per_angstrom": 0.106, "relaxation_settled": true, "thickest_mixed_layer_angstrom": 2.0, "contact_atoms": 49, "contact_atoms_over_3.6_angstrom_from_the_semiconductors": 26, "structure_from_the_learned_potential": {"lattice_angstrom": [[7.693, 0.0, 0.0], [0.0, 7.693, 0.0], [-3.759, -3.008, 35.621]], "species": ["Nb", "Nb", "Pt", "Pt", "Nb", "Nb", "Nb", "Nb", "Nb", "Nb", "Si", "Si", "Si", "Si", "Si", "Si", "Si", "Si", "Nb", "Nb", "Si", "Si", "Si", "Si", "Si", "Si", "Si", "Si", "Si", "Si", "Si", "Si", "Si", "Si", "Si", "Si", "Si", "Si", "Si", "Si", "Si", "Si", "Si", "Si", "Si", "Si", "Si", "Si", "Si", "Si", "Si", "Si", "Si", "Si", "Si", "Si", "Si", "Si", "Si", "Si", "Si", "Si", "Si", "Si", "Si", "Si", "Si", "Si", "Si", "Si", "Si", "Si", "Si", "Pt", "Pt", "Nb", "Pt", "Nb", "Si", "Si", "Si", "Nb", "Nb", "Nb", "Nb", "Nb", "Nb", "Pt", "Pt", "Nb", "Nb", "Pt", "Pt", "Nb", "Nb", "Nb", "Nb", "Nb", "Nb", "Pt", "Pt", "Nb", "Nb", "Nb", "Nb", "Nb", "Nb", "Pt", "Pt", "Nb", "Nb", "Nb", "Nb"], "cartesian_positions_angstrom": [[4.244, 3.93, -12.704], [0.398, 0.084, -12.7], [2.338, 5.948, -11.655], [6.183, 2.101, -11.656], [5.232, 6.848, -11.61], [1.385, 3.002, -11.61], [7.16, 4.91, -11.402], [3.314, 1.064, -11.403], [0.193, 7.671, -10.089], [4.04, 3.825, -10.091], [1.526, 4.814, -9.675], [5.372, 0.967, -9.675], [3.506, 6.544, -9.617], [7.352, 2.697, -9.618], [5.794, 5.804, -9.232], [1.948, 1.958, -9.232], [2.125, 7.508, -7.946], [5.972, 3.662, -7.946], [3.975, 1.967, -7.668], [0.128, 5.813, -7.668], [1.954, 3.82, -7.473], [5.801, 7.666, -7.473], [3.905, 3.903, -6.109], [3.814, -0.057, -6.138], [-0.033, 3.79, -6.138], [0.059, 0.057, -6.109], [3.846, 5.77, -4.76], [3.846, 1.923, -4.76], [0.0, 5.77, -4.76], [0.0, 1.923, -4.76], [5.77, 1.923, -3.4], [5.77, 5.77, -3.4], [1.923, 1.923, -3.4], [1.923, 5.77, -3.4], [5.77, 3.846, -2.04], [5.77, 7.693, -2.04], [1.923, 3.846, -2.04], [1.923, 7.693, -2.04], [0.0, 0.0, -0.68], [0.0, 3.846, -0.68], [3.846, 0.0, -0.68], [3.846, 3.846, -0.68], [0.0, 1.923, 0.68], [0.0, 5.77, 0.68], [3.846, 1.923, 0.68], [3.846, 5.77, 0.68], [1.923, 5.77, 2.04], [1.923, 1.923, 2.04], [5.77, 5.77, 2.04], [5.77, 1.923, 2.04], [1.923, 7.693, 3.4], [1.923, 3.846, 3.4], [5.77, 7.693, 3.4], [5.77, 3.846, 3.4], [3.846, 3.846, 4.76], [3.846, 0.0, 4.76], [0.0, 3.846, 4.76], [0.0, 0.0, 4.76], [3.905, 5.75, 6.188], [3.823, 1.928, 6.086], [7.706, 5.766, 6.136], [7.624, 1.932, 6.098], [1.877, 2.091, 7.38], [1.933, 5.791, 7.5], [5.7, 1.8, 7.48], [5.853, 5.627, 7.6], [1.783, 0.146, 8.632], [5.996, 3.6, 8.962], [5.723, 7.575, 8.976], [1.929, 3.902, 8.956], [3.525, 0.899, 9.932], [0.012, 0.537, 10.121], [3.993, 4.178, 10.19], [0.194, 3.009, 10.352], [4.441, 6.538, 10.903], [5.422, 1.79, 11.49], [2.68, 2.597, 11.592], [1.505, 5.498, 11.621], [6.674, 6.55, 11.8], [3.017, 0.159, 12.282], [7.044, 3.921, 12.3], [0.493, 0.948, 12.678], [4.467, 4.551, 12.793], [5.299, -0.084, 13.939], [1.535, 3.806, 13.984], [3.47, 1.923, 14.177], [7.287, 5.712, 14.191], [2.376, 6.592, 14.203], [6.291, 2.691, 14.213], [0.528, 0.897, 15.317], [4.354, 4.765, 15.338], [6.239, 6.718, 16.585], [2.402, 2.832, 16.596], [1.489, 5.688, 16.64], [5.34, 1.829, 16.628], [3.423, -0.054, 16.61], [7.27, 3.783, 16.623], [0.515, 0.891, 17.828], [4.372, 4.744, 17.839], [2.437, 6.694, 19.093], [6.28, 2.842, 19.098], [7.239, 5.722, 19.064], [3.402, 1.881, 19.071], [1.472, 3.81, 19.132], [5.312, -0.042, 19.134], [0.489, 0.938, 20.401], [4.333, 4.785, 20.41], [6.313, 6.629, 21.614], [2.465, 2.782, 21.615], [1.434, 5.741, 21.573], [5.282, 1.893, 21.576], [3.385, -0.011, 21.553], [7.233, 3.834, 21.551]]}, "structure_relaxed_in_r2scan": {"lattice_angstrom": [[7.693, 0.0, 0.0], [0.0, 7.693, 0.0], [-3.734, -3.03, 35.637]], "species": ["Nb", "Nb", "Pt", "Pt", "Nb", "Nb", "Nb", "Nb", "Nb", "Nb", "Si", "Si", "Si", "Si", "Si", "Si", "Si", "Si", "Nb", "Nb", "Si", "Si", "Si", "Si", "Si", "Si", "Si", "Si", "Si", "Si", "Si", "Si", "Si", "Si", "Si", "Si", "Si", "Si", "Si", "Si", "Si", "Si", "Si", "Si", "Si", "Si", "Si", "Si", "Si", "Si", "Si", "Si", "Si", "Si", "Si", "Si", "Si", "Si", "Si", "Si", "Si", "Si", "Si", "Si", "Si", "Si", "Si", "Si", "Si", "Si", "Si", "Si", "Si", "Pt", "Pt", "Nb", "Pt", "Nb", "Si", "Si", "Si", "Nb", "Nb", "Nb", "Nb", "Nb", "Nb", "Pt", "Pt", "Nb", "Nb", "Pt", "Pt", "Nb", "Nb", "Nb", "Nb", "Nb", "Nb", "Pt", "Pt", "Nb", "Nb", "Nb", "Nb", "Nb", "Nb", "Pt", "Pt", "Nb", "Nb", "Nb", "Nb"], "cartesian_positions_angstrom": [[4.285, 3.918, -12.701], [0.451, 0.081, -12.701], [2.377, 5.888, -11.653], [6.228, 2.028, -11.653], [5.239, 6.824, -11.561], [1.395, 2.98, -11.558], [7.122, 4.878, -11.347], [3.279, 1.035, -11.347], [0.159, 7.676, -10.045], [4.006, 3.838, -10.046], [1.546, 4.847, -9.641], [5.39, 0.998, -9.639], [3.498, 6.517, -9.576], [7.345, 2.666, -9.576], [5.755, 5.785, -9.176], [1.907, 1.936, -9.176], [2.117, 7.51, -7.938], [5.964, 3.661, -7.94], [3.968, 1.981, -7.664], [0.122, 5.828, -7.664], [1.962, 3.818, -7.474], [5.809, 7.663, -7.476], [3.884, 3.906, -6.099], [3.793, -0.053, -6.134], [-0.053, 3.793, -6.136], [0.037, 0.059, -6.098], [3.846, 5.77, -4.76], [3.846, 1.923, -4.76], [0.0, 5.77, -4.76], [0.0, 1.923, -4.76], [5.77, 1.923, -3.4], [5.77, 5.77, -3.4], [1.923, 1.923, -3.4], [1.923, 5.77, -3.4], [5.77, 3.846, -2.04], [5.77, 7.693, -2.04], [1.923, 3.846, -2.04], [1.923, 7.693, -2.04], [0.0, 0.0, -0.68], [0.0, 3.846, -0.68], [3.846, 0.0, -0.68], [3.846, 3.846, -0.68], [0.0, 1.923, 0.68], [0.0, 5.77, 0.68], [3.846, 1.923, 0.68], [3.846, 5.77, 0.68], [1.923, 5.77, 2.04], [1.923, 1.923, 2.04], [5.77, 5.77, 2.04], [5.77, 1.923, 2.04], [1.923, 7.693, 3.4], [1.923, 3.846, 3.4], [5.77, 7.693, 3.4], [5.77, 3.846, 3.4], [3.846, 3.846, 4.76], [3.846, 0.0, 4.76], [0.0, 3.846, 4.76], [0.0, 0.0, 4.76], [3.894, 5.753, 6.188], [3.821, 1.933, 6.079], [7.683, 5.77, 6.141], [7.631, 1.94, 6.092], [1.884, 2.092, 7.386], [1.917, 5.784, 7.493], [5.706, 1.857, 7.462], [5.829, 5.653, 7.625], [1.768, 0.143, 8.632], [5.984, 3.628, 8.978], [5.695, 7.655, 8.964], [1.944, 3.912, 8.947], [3.53, 0.828, 9.938], [0.001, 0.579, 10.125], [3.994, 4.205, 10.214], [0.19, 3.044, 10.339], [4.488, 6.528, 10.983], [5.458, 1.781, 11.463], [2.693, 2.578, 11.581], [1.524, 5.388, 11.608], [6.734, 6.502, 11.796], [2.967, 0.131, 12.255], [7.036, 3.89, 12.313], [0.45, 0.928, 12.695], [4.503, 4.518, 12.818], [5.318, -0.099, 13.896], [1.552, 3.8, 13.974], [3.486, 1.896, 14.169], [7.306, 5.709, 14.208], [2.395, 6.61, 14.224], [6.269, 2.661, 14.249], [0.555, 0.902, 15.318], [4.364, 4.739, 15.351], [6.22, 6.737, 16.599], [2.369, 2.841, 16.601], [1.492, 5.654, 16.635], [5.331, 1.799, 16.636], [3.428, -0.094, 16.63], [7.248, 3.769, 16.622], [0.496, 0.856, 17.84], [4.374, 4.733, 17.85], [2.468, 6.681, 19.125], [6.305, 2.824, 19.121], [7.26, 5.705, 19.075], [3.426, 1.864, 19.072], [1.482, 3.805, 19.148], [5.324, -0.05, 19.175], [0.489, 0.89, 20.404], [4.324, 4.733, 20.424], [6.337, 6.608, 21.618], [2.485, 2.768, 21.612], [1.428, 5.73, 21.64], [5.272, 1.88, 21.648], [3.367, -0.026, 21.601], [7.229, 3.803, 21.59]]}}], "notes_on_the_results": {"notes": ["the chemical potentials given are in the middle of the range that the two crystals allow; the search could add or remove atoms at those, as if from a reservoir, and the interface energy includes what that gained; had the two crystals been their only source, with pure elements left over, the same cells would give about 0.4 J/m², or less if those elements reacted in turn", "at electron barriers under 0.11 eV the Fermi level is inside r²SCAN's own conduction band, whose electrons may hold the barrier up", "at hole barriers under 0.25 eV the Fermi level is inside r²SCAN's own valence band, whose holes may hold the barrier up", "in all of its cells the two crystals have mixed, so the interface isn't abrupt: the barrier there is that of the mixed layer found, and not of the contact's own crystal and face, and the interface energy includes the heat of that reaction, as far as this thin cell and short search let it go"]}, "run_times": ["structure search with the learned potential PET-MAD, 3 runs (111 to 113 atoms): 433 to 740 s each on 16 vCPUs (AMD EPYC, Intel Xeon).", "r²SCAN relaxation in our DFT code, 2 runs (113 atoms): 115 to 170 s each on 16 vCPUs (AMD EPYC, Intel Xeon).", "r²SCAN single point in our DFT code (113 atoms): 527 s on 16 vCPUs (Intel Xeon).", "r²SCAN single point in our DFT code (113 atoms): 98 s on 16 vCPUs (AMD EPYC)."]}